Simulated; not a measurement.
{"material": "Al0.75Sc0.25N with B on 8.33% of the cation sites, as a (0001) film at +3% biaxial strain", "series": ["Wurtzites with 4 B on cation sites, in a cell of 48 formula units, as a film at +3% strain: the host changes", "Al0.75Sc0.25N with 4 B on cation sites, in a cell of 48 formula units, as a film: the strain changes", "Al0.75Sc0.25N with 4 X on cation sites, in a cell of 48 formula units, as a film at +3% strain: the element X changes", "Al0.75Sc0.25N with n B on cation sites, in a cell of 48 formula units, as a film at +3% strain: the number n changes"], "method": "Plane-wave PAW DFT in our DFT code, with static nuclei, in a neutral periodic cell of 48 formula units, Al32Sc12B4N48. Structures were searched with the learned potential PET-MAD, which also proposed the steps, and relaxed on r²SCAN+rVV10's forces at the k-point (¼, ¼, ¼). Values in r²SCAN, PBEsol and LDA are each relaxed again in that functional, on its own lattice, and HSE06's are single points on the r²SCAN+rVV10 structures. Energies, gaps and charges are taken on four k-points that include Γ, after a search for lower electronic states, which also tries spin in the main method, and in the others if the gap is narrow. A gap is between the last filled and the first empty level there, a defect's included. The smooth cutoff is centred at 570 eV, or 510 eV in HSE06. The film is a bulk cell with no surfaces, whose plane is held at this strain from the same composition's stress-free wurtzite phase (positive is tensile). Its height is free. The cations are in one fixed quasi-random arrangement. Coordinations are Hoppe's effective ones, with their weighted bond lengths. The dopants' and vacancies' sites aren't searched again in the reversed state, so it can differ in energy. Uniform reversal is a climbing elastic band on which the columns of atoms along c are held in step. The atoms are otherwise free. A barrier is its top over the starting state. That top wasn't tested for a second unstable direction, so a lower way may lie beside it. The polarisation is half the charge that a reversal moves along c, by Berry phases. Those phases, and the images' and the reversed state's energies, are at (¼, ¼, ¼). The steepest slope is the field along c at which the band's own path would run downhill throughout. Nothing is relaxed in a field, so it only estimates the intrinsic coercive field. Real films switch by nuclei and moving walls, at lower fields. The free path holds no atoms, and its barrier depends on the cell's size. It was searched with PET-MAD, on which its way between the saddles rests. The other methods have only the saddle that is highest in the main one.", "known_errors": ["The checks against measurements give mean differences, for r²SCAN+rVV10 unless another method is named. Our marks were set beforehand. A value's is in brackets, and changes between compositions or stresses have to be within 50% of their size, with 80% going the right way.", "The polarisation, against the remanent one of AlScN, AlBN, AlYN, AlGdN, GaScN and ZnMgO films: 7% off on 15 values (mark 10%); the changes are 37% off; 6 of 6 go the right way. This met our marks.", "The steepest slope of a uniform reversal's energy against its polarisation, in stress-free cells, against alloy films' coercive fields: 4.0 times as large on 9 values (mark 50%). This missed our marks. In clamped AlScN it's 6 times. Films switch by nuclei and moving walls.", "That slope's relative changes, against those of coercive fields: the changes are 39% off; 12 of 14 go the right way. This met our marks.", "Barriers have no measured values. Other dopants weren't checked, nor the effects of vacancies.", "VASP's r²SCAN+rVV10 differs by 1% on 6 barriers (of 228 meV per formula unit on average).", "In undoped crystals, on 24 barriers (of 409 meV per formula unit on average), the differences from the RPA are 3% for r²SCAN+rVV10, 4% for r²SCAN, 8% for PBEsol, 4% for LDA and 2% for HSE06.", "The free path is searched twice, the second time harder, and the lower sound one is kept. ", "Our DFT code warns that the Berry phases' mesh is coarse, but 2×2×4 k-points changed 7 polarisations by 0.2% at most.", "Another quasi-random arrangement of the dopants changed 12 uniform barriers by 4% on average, and 19 meV per formula unit at most."], "starting_state": {"r²SCAN+rVV10": {"a_A": 3.302, "c_A": 4.791, "c_over_a": 1.451, "mean_u": 0.4004, "least_and_most_buckling_of_a_column_A": [0.18, 0.82], "volume_per_cation_site_A3": 22.62, "by_element": {"Al": {"coordination": 3.9, "bond_A": 1.917, "bader_charge_e": 2.49}, "B": {"coordination": 2.9, "bond_A": 1.513, "bader_charge_e": 2.24}, "Sc": {"coordination": 4.1, "bond_A": 2.107, "bader_charge_e": 1.9}, "N": {"coordination": 3.2, "bond_A": 1.852, "bader_charge_e": -2.32}}, "mean_stress_in_the_plane_GPa": 8.4}, "gap_eV": {"r²SCAN+rVV10": 2.25, "HSE06": 3.1}}, "uniform_reversal": {"by the layered hexagonal structure": {"motion": "Each buckled layer flattens, and buckles the other way.", "barrier_meV_per_formula_unit": {"r²SCAN+rVV10": 116.3, "r²SCAN": 127.3, "PBEsol": 84.7, "LDA": 77.2, "HSE06": 119.9}, "polarisation_uC_per_cm2": {"r²SCAN+rVV10": 104.8, "r²SCAN": 105.7, "PBEsol": 101.9, "LDA": 101.8}, "steepest_slope_as_a_field_there_and_back_MV_per_cm": {"r²SCAN+rVV10": [19.2, 18.6], "r²SCAN": [16.4, 19.9], "PBEsol": [11.9, 14.1], "LDA": [12.5, 13.5]}, "reversed_state's_energy_meV_per_formula_unit": {"r²SCAN+rVV10": 13.2, "r²SCAN": 13.9, "PBEsol": 11.2, "LDA": 10.7}, "r²SCAN+rVV10": {"anions'_mean_travel_against_the_cations_A": 0.951, "effective_charge_of_an_anion_over_that_travel_e": -3.11, "images": {"charge_switched_uC_per_cm2": [0.0, 1.0, 6.4, 12.8, 29.6, 62.0, 98.2, 125.1, 159.3, 183.7, 195.3, 201.4, 203.1, 205.0, 207.2, 209.5], "energy_meV_per_formula_unit": [0.0, 9.4, 2.8, 21.7, 53.5, 102.7, 115.9, 112.6, 87.1, 38.7, 9.0, 6.0, 15.2, 13.5, 14.3, 13.2], "largest_force_left_eV_per_A": 0.07}}, "top": {"r²SCAN+rVV10": {"a_A": 3.302, "c_A": 4.407, "c_over_a": 1.334, "mean_u": 0.4935, "least_and_most_buckling_of_a_column_A": [0.01, 0.07], "volume_per_cation_site_A3": 20.81, "by_element": {"Al": {"coordination": 4.1, "bond_A": 1.933, "bader_charge_e": 2.51}, "B": {"coordination": 2.9, "bond_A": 1.551, "bader_charge_e": 2.23}, "Sc": {"coordination": 4.6, "bond_A": 2.102, "bader_charge_e": 1.88}, "N": {"coordination": 3.5, "bond_A": 1.876, "bader_charge_e": -2.33}}, "mean_stress_in_the_plane_GPa": -0.1}, "gap_eV": {"r²SCAN+rVV10": 1.96, "HSE06": 2.79}}}}, "lowest_free_path_found": {"search": "PET-MAD relaxed 10 paths, towards 1 reversed state. The one that was kept, by its r²SCAN+rVV10 top, began as the route by the layered hexagonal structure, taken by single columns. It has 19 high summits in PET-MAD, of which r²SCAN+rVV10 refined 1.", "barrier_meV_per_formula_unit": {"r²SCAN+rVV10": 43.3, "r²SCAN": 44.4, "PBEsol": 30.5, "LDA": 26.9, "HSE06": 44.5}, "PET-MAD": {"deepest_well_on_the_way_under_both_polar_states_meV_per_formula_unit": 4}, "r²SCAN+rVV10": {"barrier_eV_per_cell": 2.08, "barrier_over_the_lowest_uniform_one": 0.37, "columns_at_the_top": {"under a fifth of the way": 7, "on their way": 3, "over four fifths of the way": 14}}, "top": {"r²SCAN+rVV10": {"a_A": 3.302, "c_A": 4.715, "c_over_a": 1.428, "mean_u": 0.5311, "least_and_most_buckling_of_a_column_A": [-0.71, 0.47], "volume_per_cation_site_A3": 22.26, "by_element": {"Al": {"coordination": 3.9, "bond_A": 1.91, "bader_charge_e": 2.5}, "B": {"coordination": 2.7, "bond_A": 1.489, "bader_charge_e": 2.23}, "Sc": {"coordination": 4.3, "bond_A": 2.119, "bader_charge_e": 1.9}, "N": {"coordination": 3.3, "bond_A": 1.86, "bader_charge_e": -2.32}}, "mean_stress_in_the_plane_GPa": 5.1}, "gap_eV": {"r²SCAN+rVV10": 2.75, "HSE06": 3.6}}}, "changes": {"from": "Al0.75Sc0.25N with B on 8.33% of the cation sites, as a (0001) film at 0% biaxial strain", "the barrier to uniform reversal by the layered hexagonal structure, in meV per formula unit": {"r²SCAN+rVV10": -89.7, "PBEsol": -87.9, "LDA": -91.5, "HSE06": -86.5, "methods_agree_on_the_sign": "yes among these, but there is no value in r²SCAN", "note": "The other case's record lists a doubt on this."}, "the barrier on the lowest free path found, in meV per formula unit": {"r²SCAN+rVV10": -12.5, "r²SCAN": -11.8, "PBEsol": -19.5, "LDA": -21.8, "HSE06": -9.5, "methods_agree_on_the_sign": "yes"}, "the polarisation that reverses by the layered hexagonal structure, in μC/cm²": {"r²SCAN+rVV10": -17.4, "r²SCAN": -16.7, "PBEsol": -19.1, "LDA": -20.3, "methods_agree_on_the_sign": "yes"}}, "r²SCAN+rVV10_structure_at_the_top_by_the_layered_hexagonal_structure": {"cell_A": [[9.906, 0.0, 0.0], [0.0, 11.439, 0.0], [0.0, 0.0, 8.813]], "fractional_positions": {"Al": "0.9946 0.0077 0.9740; 0.1539 0.2571 0.9947; 0.9941 0.1639 0.2248; 0.1533 0.4282 0.2217; 0.9954 0.0034 0.4799; 0.1535 0.2543 0.4563; 0.9918 0.1815 0.7275; 0.9865 0.4989 0.9612; 0.1556 0.9174 0.2288; 0.9947 0.4995 0.4892; 0.1540 0.7495 0.4816; 0.9949 0.6634 0.7228; 0.1600 0.9219 0.7272; 0.3291 0.1708 0.2283; 0.5031 0.4141 0.2387; 0.5054 0.2490 0.4779; 0.3242 0.4921 0.9804; 0.5066 0.7319 0.9677; 0.5045 0.9141 0.2306; 0.5067 0.7435 0.4859; 0.5074 0.9084 0.7236; 0.8286 0.2622 0.9807; 0.6709 0.1611 0.2312; 0.6738 0.9961 0.4799; 0.8341 0.2529 0.4689; 0.6757 0.1702 0.7225; 0.8363 0.7400 0.9613; 0.8446 0.9096 0.2299; 0.6817 0.4955 0.4743; 0.8397 0.7483 0.4904; 0.6837 0.6547 0.7201; 0.8383 0.9170 0.7238", "B": "0.1410 0.4057 0.7284; 0.0013 0.6750 0.2268; 0.8423 0.4106 0.7156; 0.6730 0.5025 0.9849", "Sc": "0.1500 0.7486 0.9761; 0.3351 0.9991 0.9763; 0.5081 0.2599 0.9818; 0.3339 0.9980 0.4775; 0.3215 0.1819 0.7253; 0.5199 0.4241 0.7231; 0.3284 0.6647 0.2276; 0.3190 0.4860 0.4764; 0.3230 0.6600 0.7277; 0.6740 0.9930 0.9741; 0.8402 0.4263 0.2254; 0.6792 0.6655 0.2299", "N": "0.9969 0.0039 0.2228; 0.1577 0.2451 0.2239; 0.9947 0.1665 0.4775; 0.1407 0.4126 0.4385; 0.9974 0.0110 0.7245; 0.1437 0.2779 0.7215; 0.9913 0.1744 0.9678; 0.1484 0.4187 0.0037; 0.0050 0.5450 0.2185; 0.1337 0.7480 0.2305; 0.9977 0.6602 0.5080; 0.1515 0.9134 0.4708; 0.9962 0.4697 0.7240; 0.1554 0.7601 0.7222; 0.9863 0.6538 0.9333; 0.1533 0.9260 0.9781; 0.3355 0.9987 0.2265; 0.5036 0.2465 0.2316; 0.3278 0.1831 0.4706; 0.5112 0.4133 0.4796; 0.3339 0.9934 0.7231; 0.5126 0.2490 0.7221; 0.3199 0.1810 0.9770; 0.5304 0.4418 0.9733; 0.3354 0.4830 0.2183; 0.5032 0.7550 0.2224; 0.3288 0.6721 0.4759; 0.5145 0.9071 0.4833; 0.2809 0.4742 0.7327; 0.5157 0.7366 0.7244; 0.3357 0.6568 0.9741; 0.5045 0.8945 0.9646; 0.6717 0.9941 0.2310; 0.8324 0.2421 0.2206; 0.6711 0.1638 0.4767; 0.8433 0.4123 0.4570; 0.6737 0.0012 0.7187; 0.8312 0.2747 0.7216; 0.6791 0.1694 0.9706; 0.8068 0.4308 0.9805; 0.6576 0.4952 0.2477; 0.8705 0.7444 0.2238; 0.6746 0.6651 0.4792; 0.8379 0.9132 0.4736; 0.7189 0.4908 0.6958; 0.8304 0.7546 0.7226; 0.6747 0.6397 0.9680; 0.8484 0.9032 0.9739"}}, "run_times": ["one route's r²SCAN+rVV10 relaxations and elastic bands in our DFT code, with starts and steps from PET-MAD (96 atoms): 1,339 s on 8 vCPUs (Intel Xeon).", "a search for paths with PET-MAD, and its r²SCAN+rVV10 saddles in our DFT code, 2 runs (96 atoms): 3,595 to 4,150 s each on 16 vCPUs (AMD EPYC, Intel Xeon).", "r²SCAN+rVV10 single points in our DFT code, with a search for lower electronic states and Bader charges (96 atoms): 508 s on 8 vCPUs (Intel Xeon).", "the phases, bands and saddle relaxed again in r²SCAN, in our DFT code, with steps from PET-MAD (96 atoms): 680 s on 8 vCPUs (Intel Xeon).", "r²SCAN single points in our DFT code, with a search for lower electronic states (96 atoms): 331 s on 8 vCPUs (AMD EPYC).", "the phases, bands and saddle relaxed again in PBEsol, in our DFT code, with steps from PET-MAD (96 atoms): 787 s on 8 vCPUs (Intel Xeon).", "PBEsol single points in our DFT code, with a search for lower electronic states (96 atoms): 80 s on 8 vCPUs (Intel Xeon).", "the phases, bands and saddle relaxed again in LDA, in our DFT code, with steps from PET-MAD (96 atoms): 698 s on 8 vCPUs (Intel Xeon).", "LDA single points in our DFT code, with a search for lower electronic states (96 atoms): 55 s on 8 vCPUs (Intel Xeon).", "HSE06 single points in our DFT code, with a search for lower electronic states (96 atoms): 26 s on one H100.", "r²SCAN+rVV10 single points in our DFT code, with a search for lower electronic states and Berry phases (96 atoms): 389 s on 8 vCPUs (AMD EPYC).", "r²SCAN single points in our DFT code, with a search for lower electronic states and Berry phases (96 atoms): 650 s on 8 vCPUs (Intel Xeon).", "PBEsol single points in our DFT code, with a search for lower electronic states and Berry phases (96 atoms): 199 s on 8 vCPUs (Intel Xeon).", "LDA single points in our DFT code, with a search for lower electronic states and Berry phases (96 atoms): 183 s on 8 vCPUs (AMD EPYC)."]}